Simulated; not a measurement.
{"formula": "BaCu2BSe4", "space_group": "I-42m", "property": "relaxed structure and formation energy", "method": {"name": "r²SCAN", "program": "dft", "known_error": "On compounds other than oxides and halides in our tests, it missed measured formation enthalpies by 0.06 eV per atom and volumes by 1.6% on average. Its competing phases and elements may have used any of our builds. Put on one zero, their energies agreed within 0.13 meV per atom in nine of ten, but about one magnetic run in fifty ended in another state."}, "notes": ["A learned potential took the relaxation's first steps, and DFT finished it. No distortion of lower symmetry was looked for, except any that an order of spins or orbitals brings, so the crystal may be unstable against one.", "The hull is built from a list of measured and predicted phases of these elements, in the same method. Most of those were relaxed by a learned potential and then loosely by DFT, which in a few left the potential's cell as it was.", "In our tests the cohesive energies of 22 transition metals missed by 0.4 eV per atom on average, and a compound carries its elements' errors in proportion.", "The states at the Fermi level are averaged over about 0.1 eV.", "Our list of phases has no other structure of this formula, so none was compared."], "values": {"formation_energy_eV_per_atom": -0.71, "energy_above_hull_meV_per_atom": 70, "cohesive_energy_eV_per_atom": 3.98, "band_gap_eV": 0.0, "states_at_fermi_level_per_eV_per_atom": 0.6, "unenhanced_sommerfeld_coefficient_mJ_per_K2_per_mol_of_atoms": 1.42, "density_g_per_cm3": 5.68, "volume_Å3_per_atom": 21.59, "magnetic_order": "none", "dimensions_of_bonding": 3, "is_polar": false, "nearest_neighbours_Å": {"B–Se": 2.06, "Cu–Se": 2.52, "Ba–Se": 3.15}, "neighbours": {"Ba": "8 Se (4 at 3.15 and 4 at 3.35 Å) [BaSe₈ triangular dodecahedron]", "Cu": "4 Se at 2.52 Å [CuSe₄, with angles of 96 and 141°]", "B": "4 Se at 2.06 Å", "Se": "1 B at 2.06 Å, 2 Cu at 2.52 Å and 2 Ba at 3.15 and 3.35 Å"}, "shortest_distances_of_other_pairs_Å": {"Ba–Cu": 3.84}, "lowest_mixture_of_other_formulas": [{"formula": "Ba7B4Se13", "space_group": "C2/c", "share_of_atoms": 0.429, "formation_energy_eV_per_atom": -1.534, "structure_is_from": "the Materials Project"}, {"formula": "Cu3BSe4", "space_group": "I-42m", "share_of_atoms": 0.398, "formation_energy_eV_per_atom": -0.224, "structure_is_from": "Alexandria"}, {"formula": "Cu3Se2", "space_group": "P-42_1m", "share_of_atoms": 0.168, "formation_energy_eV_per_atom": -0.191, "structure_is_from": "the Materials Project"}, {"formula": "B7Se3", "space_group": "C2/m", "share_of_atoms": 0.005, "formation_energy_eV_per_atom": -0.208, "structure_is_from": "our own calculations"}], "energy_above_that_mixture_meV_per_atom": 70}, "structure": {"cell": {"a": 6.494, "c": 8.193}, "sites": [["Ba", "2a", 0, 0, 0], ["Cu", "4d", 0, 0.5, 0.25], ["B", "2b", 0, 0, 0.5], ["Se", "8i", 0.1829, 0.1829, 0.3535]], "relaxed_in": "r²SCAN", "before_relaxation": {"source": "a calculated one from the Alexandria database", "space_group": "I-42m", "cell": {"a": 6.526, "c": 8.317}, "sites": [["Ba", "2a", 0, 0, 0], ["Cu", "4d", 0, 0.5, 0.25], ["B", "2b", 0, 0, 0.5], ["Se", "8i", 0.182, 0.182, 0.3539]]}}, "notes_on_the_results": {"notes": ["Through its 8 Se, Ba shares edges with 8 Cu and 2 B, and corners with 8 Ba and 4 B. Through its 4 Se, Cu shares edges with 4 Ba, and corners with 4 Cu (Cu–Se–Cu 131°) and 4 B. Through its 4 Se, B shares edges with 2 Ba, and corners with 4 Ba and 8 Cu.", "The formation energy is relative to bcc Ba, fcc Cu, α-rhombohedral B and trigonal Se.", "No lower state came from starting with parallel or opposed spins. The first, coarse run had moments, which died in the relaxation."]}, "run_times": {"relaxation_and_ground_state": ["The learned potential PET-MAD, first guess at the structure, which DFT may not use (8 atoms): 11 s on 4 vCPUs (AMD EPYC).", "r²SCAN single point, 9 runs: from 9 s (8 atoms, 192 k-points, spin-polarised, light settings) to 21 s (8 atoms, 8×8×8 k-mesh) on 4 vCPUs (AMD EPYC), summing to 2.1 min.", "r²SCAN single point, 2 runs (16 atoms, 96 k-points, spin-polarised, light settings): 15 to 20 s each on 16 vCPUs (AMD EPYC).", "r²SCAN relaxation, 2 runs (8 atoms, 6×6×6 k-mesh, spin-polarised): 16 s (5 steps) and 17 s (6 steps) on 16 vCPUs (AMD EPYC).", "r²SCAN single point with band energies (8 atoms, 7×7×7 k-mesh, bands at 114 k-points): 36 s on 4 vCPUs (AMD EPYC).", "Together these used 30 vCPU-minutes."]}}